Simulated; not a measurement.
{"formula": "TmFeO3", "space_group": "Pnma", "property": "the electronic and static permittivities, Born charges and optical vibrations at Γ", "method": {"name": "the dielectric response, starting from the crystal as relaxed in PBE", "program": "our DFT code", "run_in": "PBE", "as_run": ["Our DFT code calculated the response to a field and the vibrations at Γ by perturbation theory in PBE, for the relaxed crystal, in its magnetic order."], "by_quantity": ["birefringence: PBE, of the electrons alone, at long wavelengths; in size", "refractive index: PBE, of the electrons alone, at long wavelengths"], "in_general": "Perturbation theory gives the electronic permittivity and, except in most magnets, the Born charges. Where it can't take the ground state's functional, another stands in. Harmonic vibrations give the ions' part. Against measurements, r²SCAN's electronic permittivity was typically 5% off (HSE06's 2%), at worst 31% high or 66% low, and the top frequency 3%. Across 120 crystals, r²SCAN's static permittivity was typically 4% off below 20, and 21% above. Our DFT code gives the electrons' response and force constants. A repeat uses VASP. Our own scripts take slopes where runs give only forces or Berry phases, impose symmetry and sum rules, find the modes, and apply Gonze and Lee's formulas.", "caveats": ["In our tests r²SCAN's ε∞ was 7% above measurement in GaAs, but 29% in Cu₂O, whose band edge has d states.", "Our PAW files hold the 4f electrons of Tm in the core, as those of a trivalent ion, so its 4f moments and levels are left out unless a method treats that shell by name."]}, "notes": ["Our DFT code calculated the response to a field and the vibrations at Γ by perturbation theory in PBE, for the relaxed crystal, in its magnetic order."], "caution": "Some of these results are doubtful; see the notes after them.", "structure": {"cell": {"a": 5.611, "b": 7.604, "c": 5.217}, "sites": [["Tm", "4c", 0.0753, 0.25, 0.477], ["Fe", "4a", 0, 0, 0], ["O", "4c", 0.4539, 0.25, 0.623], ["O", "8d", 0.1918, 0.5624, 0.6908]], "relaxed_in": "PBE", "starting_structure": "a measured one from the Crystallography Open Database"}, "values": {"electronic_permittivity": 12.09, "static_permittivity": 53.9, "refractive_index": 3.478, "birefringence": 0.243, "lowest_optical_vibration_at_Γ_in_cm⁻¹": 57, "highest_vibration_at_Γ_without_the_longitudinal_shift_in_cm⁻¹": 546, "highest_vibration_at_Γ_with_the_longitudinal_shift_in_cm⁻¹": 557}, "notes_on_the_results": {"notes": ["Electronic permittivity ε∞, with the ions held: 13.03 along a, 11.91 along b and 11.34 along c, with a mean of 12.09. Well below the gap and above the vibrations, the mean gives a refractive index of 3.478, and the birefringence is 0.243. In PBE, whose gaps are usually too narrow, the least direct gap is only 0.55 eV, so the index and the figures that follow from it may be too large. In our tests r²SCAN's ε∞ was 7% above measurement in GaAs, but 29% in Cu₂O, whose band edge has d states.", "Born charges in e, as means over directions: Tm +3.82 (principal values +3.54, +3.67 and +4.26), Fe +5.06, O1 −2.96 (principal values −3.80, −2.96 and −2.12), O2 −2.96 (principal values −4.02, −2.55 and −2.31).", "Static permittivity, with the ions free and the cell held: 52.7 along a, 63.9 along b and 45.0 along c, with a mean of 53.9. Of the 41.8 that the ions add to the mean, 9.73 comes from the vibration at 123 cm⁻¹ (kinetic energy 71% O and 23% Tm), 6.32 from that at 205 cm⁻¹ (67% O, 21% Fe and 12% Tm) and 5.75 from that at 198 cm⁻¹ (65% Fe and 31% O). The lowest vibration that adds 0.1 or more is at 93 cm⁻¹ (76% Tm and 22% Fe), and adds 0.46. The polar vibrations' mean frequency, weighted by what each adds and taken over inverse squares, is 172 cm⁻¹.", "Optical vibrations at Γ, without the longitudinal shift, run from 57 to 546 cm⁻¹, and number 57. The lowest one's kinetic energy is 74% Tm and 16% O, and the highest one's 100% O. With the field that a long polar wave brings, the highest frequency in any direction is 557 cm⁻¹, and that vibration's kinetic energy is 89% O."], "on_the_method": {"caveats": ["In PBE, whose gaps are usually too narrow, the least direct gap is only 0.55 eV, so the index and the figures that follow from it may be too large."]}}, "run_times": {"this_calculation": ["Our DFT code, PBE DFPT Γ-point phonons, permittivity and Born charges with their ground state (20 atoms, 180 k-points, 960-point k-mesh for the field's response in a reduced basis, spin-polarised): 43 min on 16 vCPUs (AMD EPYC)."]}}